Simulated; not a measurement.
{"conductor": "NiAl (CsCl type)", "boundary": "Σ29 (423)[11-2] symmetric tilt boundary", "disorientation_deg": 46.4, "series": ["The resistance of grain boundaries in NiAl (CsCl type): symmetric tilt about [11-2]", "The resistance of the Σ29 (423)[11-2] symmetric tilt boundary in cubic conductors"], "method": "Landauer transmission at zero bias between two semi-infinite perfect crystals, from plane-wave PAW DFT in our DFT code, in r²SCAN, PBEsol and LAK (the meta-GGA of Lebeda, Aschebrock and Kümmel), all on one structure. The junction's potential comes from a slab of 180 atoms, with about 15 Å or more of each crystal, k-points that span 38 Å or more, a Gaussian smearing of 0.1 eV and no search for lower electronic states. The program then solved that slab again with Fermi–Dirac occupations at 300 K, on k-points that it chose for an error of 1% in the resistance (288 inequivalent ones in r²SCAN, where the table of runs counts the first run's). Each crystal's potential comes from a bulk run of its own. The plane waves fade out smoothly around 480 eV in r²SCAN, 360 eV in PBEsol and 570 eV in LAK. The conductance per area, G, is averaged over the electrons' energies at 300 K, with the atoms at rest, and is summed over 511 inequivalent k-points in r²SCAN, which the program refined. With G₁ and G₂ the perfect crystals' ballistic conductances, the specific resistance is 1/G − (1/G₁ + 1/G₂)/2, a formula that takes the arriving electrons' directions to be randomised. 1 fΩ m² is 10⁻¹⁵ Ω m².", "structure_found_by": "The clean boundary is flat, ordered and at 0 K. 312 trials on interatomic potentials, ranked by the learned potential PET-MAD, proposed its forms, at the crystal's own composition. r²SCAN relaxed the best in a periodic bicrystal, whose boundaries are about 13 Å apart, and this is the lowest that ended soundly, or the simplest that ties with it. It was then set between two perfect crystals at r²SCAN's lattice, which were held at the offset of that bicrystal's grains, and r²SCAN relaxed the 18 Å between them again, in a slab with about 7 Å or more of each.", "tests": "On 15 ordered grain boundaries in 11 conductors, 25 Å of each crystal in the slab changed the resistance by at most 0.5%. Relaxing a region about 10 Å thicker around each of those boundaries changed its resistance by at most 2%. As a second code, SIESTA with TBtrans repeated 200 of our smaller ordered boundaries in PBEsol, on the same structures and by the same formula. Of those, 95 had a guest, and 183 were drawn at random. It gave no result on 2 more. Our DFT code's whole resistance differed from SIESTA's by a median 1.3%, and by at most 20%.", "lab_check": "We found no usable measurement of the resistance of a boundary or fault in such a compound. On elemental metals' clean boundaries this method missed its lab check, as in earlier studies, since real polycrystals resisted up to several times as much.", "results": {"r²SCAN": {"specific_resistance_fOhm_m2": 0.517, "conductance_per_fOhm_m2": 0.6843, "perfect_crystal's_ballistic_conductance_per_fOhm_m2": 1.06, "percent_of_channels_reflected": 35.4, "program's_estimate_of_the_k_sum's_error_in_the_conductance_percent": 0.6}, "PBEsol": {"specific_resistance_fOhm_m2": 0.501, "conductance_per_fOhm_m2": 0.6933, "perfect_crystal's_ballistic_conductance_per_fOhm_m2": 1.06, "percent_of_channels_reflected": 34.7, "program's_estimate_of_the_k_sum's_error_in_the_conductance_percent": 0.6}, "LAK": {"specific_resistance_fOhm_m2": 0.546, "conductance_per_fOhm_m2": 0.6701, "perfect_crystal's_ballistic_conductance_per_fOhm_m2": 1.06, "percent_of_channels_reflected": 36.6, "program's_estimate_of_the_k_sum's_error_in_the_conductance_percent": 0.7}}, "range_across_methods_as_percent_of_their_mean": 8.7, "resistivity_that_one_such_boundary_across_a_line_every_10_nm_would_add_uOhm_cm": {"r²SCAN": 5.17, "PBEsol": 5.01, "LAK": 5.46}, "copper_calculated_likewise": {"boundary": "Σ5 (210)[001] symmetric tilt boundary", "specific_resistance_fOhm_m2": {"r²SCAN": 0.142, "PBEsol": 0.14, "LAK": 0.146}, "this_boundary's_over_that": {"r²SCAN": 3.6, "PBEsol": 3.6, "LAK": 3.7}}, "the_boundary": {"about": "In r²SCAN, for the clean boundary in the periodic bicrystal. A bond joins unlike atoms within 3.1 Å. An atom is disturbed if its neighbours lie, as a root mean square, over a tenth of the shortest bond from their places in either grain.", "lattice_constants_A": [2.864, 2.864, 2.864], "energy_J_m2": 1.244, "excess_volume_A3_per_A2": 0.31, "repeat's_area_A2": 44.2, "the_boundary's_plane_is": "no mirror or glide plane", "disturbed_atoms_per_nm2": 40.8, "net_bonds_missing_per_nm2": 15.8, "shortest_distances_A": {"bicrystal": {"Al–Al": 2.61, "Al–Ni": 2.26, "Ni–Ni": 2.39}, "bulk": {"Al–Al": 2.86, "Al–Ni": 2.48, "Ni–Ni": 2.86}}}, "its_electrons": {"method": "r²SCAN", "percent_reflected_at_0.15_eV_below_the_Fermi_level_at_it_and_0.15_eV_above": [35, 35, 36], "least_and_most_Bader_charge_e": {"between_the_crystals": {"Ni": [-2.35, -1.47], "Al": [1.64, 1.98]}, "in_the_lower_crystal": {"Ni": -1.94, "Al": 1.94}}}, "structure": {"repeat_in_the_plane_A": [[7.0148, 0.0, 0.0], [1.1691, 6.2959, 0.0]], "lower_crystal": {"fills_the_heights_below_A": 3.3, "vectors_A": [[-1.1691, -6.2959, 0.0], [7.0148, 0.0, 0.0], [-3.5074, -1.9539, 0.5318]], "atoms_A": [["Ni", 2.821, 4.559, 3.965], ["Al", 2.821, 5.211, 6.358]]}, "atoms_between_A": [["Ni", 5.153, 0.216, 3.451], ["Al", 3.992, 2.387, 3.7], ["Ni", 2.819, 4.557, 3.957], ["Al", 0.483, 0.434, 4.228], ["Ni", 6.321, 2.604, 4.504], ["Al", 5.158, 4.772, 4.771], ["Ni", 2.831, 0.652, 5.029], ["Al", 1.654, 2.818, 5.286], ["Ni", 7.493, 4.988, 5.554], ["Al", 5.161, 0.864, 5.847], ["Ni", 3.998, 3.031, 6.095], ["Al", 2.827, 5.204, 6.336], ["Ni", 0.501, 1.084, 6.612], ["Al", 6.323, 3.249, 6.916], ["Ni", 5.152, 5.406, 7.179], ["Al", 2.832, 1.303, 7.437], ["Ni", 1.671, 3.47, 7.652], ["Al", 7.488, 5.628, 7.93], ["Ni", 5.131, 1.502, 8.27], ["Al", 4.002, 3.686, 8.519], ["Ni", 2.839, 5.834, 8.696], ["Al", 0.475, 1.726, 8.955], ["Ni", 6.305, 3.929, 9.35], ["Al", 5.144, 6.074, 9.611], ["Ni", 2.84, 1.991, 9.876], ["Al", 1.68, 4.147, 10.044], ["Ni", 7.459, 6.233, 10.272], ["Al", 5.115, 2.184, 10.663], ["Ni", 3.997, 4.375, 10.958], ["Al", 1.64, 0.244, 11.014], ["Ni", 0.506, 2.447, 11.179], ["Al", 6.263, 4.415, 12.099], ["Ni", 3.875, 0.363, 12.108], ["Al", 2.821, 2.673, 12.356], ["Ni", 1.666, 4.876, 12.381], ["Al", 6.345, 0.701, 12.439], ["Ni", 0.594, 2.641, 13.553], ["Ni", 4.134, 4.522, 13.61], ["Al", 1.809, 0.414, 13.641], ["Al", 5.272, 2.428, 14.085], ["Ni", 6.606, 0.232, 14.637], ["Al", 1.852, 4.339, 14.703], ["Ni", 2.99, 2.177, 14.869], ["Al", 5.365, 6.26, 14.936], ["Ni", 6.507, 4.156, 15.42], ["Al", 0.692, 1.981, 15.815], ["Ni", 3.061, 6.074, 15.988], ["Al", 4.19, 3.907, 16.167], ["Ni", 5.309, 1.7, 16.451], ["Al", 7.703, 5.834, 16.857], ["Ni", 1.888, 3.69, 17.102], ["Al", 3.033, 1.513, 17.291], ["Ni", 5.339, 5.631, 17.477], ["Al", 6.516, 3.469, 17.814], ["Ni", 0.702, 1.308, 18.15], ["Al", 3.046, 5.43, 18.382], ["Ni", 4.203, 3.243, 18.61], ["Al", 5.356, 1.072, 18.882], ["Ni", 7.716, 5.196, 19.186], ["Al", 1.865, 3.036, 19.454], ["Ni", 3.032, 0.869, 19.712], ["Al", 5.366, 4.991, 19.938], ["Ni", 6.525, 2.822, 20.217], ["Al", 0.684, 0.648, 20.509], ["Ni", 3.036, 4.776, 20.773], ["Al", 4.2, 2.606, 21.023], ["Ni", 5.353, 0.429, 21.285], ["Al", 7.7, 4.556, 21.565]], "upper_crystal": {"fills_the_heights_above_A": 21.694, "vectors_A": [[1.1691, 6.2959, 0.0], [-7.0148, 0.0, 0.0], [3.5074, 1.9539, 0.5318]], "atoms_A": [["Ni", 5.363, 1.737, 16.509], ["Al", 5.363, 1.085, 18.902]]}}, "run_times": ["r²SCAN relaxation between two leads, in our DFT code (120 atoms): 19 s on one H200.", "r²SCAN transmission in our DFT code (180 atoms): 826 s on one H200.", "PBEsol transmission in our DFT code (180 atoms): 340 s on one H200.", "LAK transmission in our DFT code (180 atoms): 1,455 s on one H200."]}